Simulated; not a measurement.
{"formula": "Sr2CeIrO6", "space_group": "P2_1/c", "property": "infrared spectrum", "method": {"name": "PBEsol+U (U = 2.5 eV on Ir), from the harmonic vibrations at Γ and the Born charges", "program": "dft", "known_error": "In our tests of r²SCAN on 200 measured infrared and Raman lines of 41 crystals, half of the frequencies were within 1.6% and nine in ten within 7%, soft ones worst, but no intensity was compared with a measurement; none of those tests was on a magnet or was in PBEsol+U."}, "notes": ["By symmetry, the optical modes are 12Ag + 12Bg, seen in Raman spectra alone; and 17Au + 16Bu, seen in infrared spectra alone.", "Only a few kinds of bond are examined in naming a mode's motion, so it may also stretch others.", "The lines are at their harmonic, transverse frequencies. Stability away from Γ wasn't calculated. Intensities are areas, averaged over directions and for a mole of the formula as it's written. A relative one has the largest as 100, and is null where symmetry forbids the line. Brackets give the direction of the field that is absorbed. Only the main shares of the kinetic energy are given.", "HSE06, or a U, can also open a gap in a crystal that is really a metal, and an insulator's response then doesn't apply to it.", "The remaining notes are on the crystal's structure and ground state.", "r²SCAN leaves the 4f electron of trivalent Ce at the Fermi level, which can make an insulator a metal. A partly filled 4f shell has several states in r²SCAN, and a calculation can end in one that is up to 0.1 eV per atom above the lowest.", "Without a U, r²SCAN can turn an insulating oxide or halide with moments into a metal.", "The magnetic orders were compared without spin–orbit coupling, which is strong on Ir, and can change which is lowest.", "r²SCAN can give a metal moments that are too large, or that the real one lacks, and can choose the wrong order."], "caution": "Some of these results are doubtful; see the notes after them.", "structure": {"cell": {"a": 5.841, "b": 5.877, "c": 10.042, "beta": 124.99}, "sites": [["Sr", "4e", 0.2628, 0.0368, 0.7516], ["Ce", "2a", 0, 0, 0], ["Ir", "2d", 0.5, 0, 0.5], ["O", "4e", 0.1887, 0.0178, 0.266], ["O", "4e", 0.2668, 0.7066, 0.0411], ["O", "4e", 0.3438, 0.2293, 0.0418]], "relaxed_in": "r²SCAN", "starting_structure": "a measured one from the Crystallography Open Database"}, "values": {"infrared_active_lines": 33, "strongest_line_cm-1": 530, "its_intensity_km_per_mol": 2020, "total_intensity_km_per_mol": 10969, "highest_polar_longitudinal_frequency_cm-1": 638, "lines": [{"frequency_cm-1": 71, "symmetry": "Au (∥ b)", "relative_intensity": 0, "raman_active": false, "kinetic_energy": "Sr 40%, Ce 25%, Ir 24%"}, {"frequency_cm-1": 84, "symmetry": "Bu (⊥ b)", "relative_intensity": 0, "raman_active": false, "kinetic_energy": "Ce 40%, Sr 30%, Ir 21%"}, {"frequency_cm-1": 89, "symmetry": "Ag", "relative_intensity": null, "raman_active": true, "kinetic_energy": "Sr 78%, O 22%"}, {"frequency_cm-1": 97, "symmetry": "Au (∥ b)", "relative_intensity": 0, "raman_active": false, "kinetic_energy": "Sr 78%, Ce 19%"}, {"frequency_cm-1": 105, "symmetry": "Bg", "relative_intensity": null, "raman_active": true, "kinetic_energy": "Sr 97%"}, {"frequency_cm-1": 111, "symmetry": "Bu (⊥ b)", "relative_intensity": 2, "raman_active": false, "kinetic_energy": "Sr 51%, Ir 37%"}, {"frequency_cm-1": 114, "symmetry": "Au (∥ b)", "relative_intensity": 1, "raman_active": false, "kinetic_energy": "Sr 50%, Ir 36%"}, {"frequency_cm-1": 118, "symmetry": "Au (∥ b)", "relative_intensity": 0, "raman_active": false, "kinetic_energy": "Ir 57%, Ce 24%"}, {"frequency_cm-1": 119, "symmetry": "Ag", "relative_intensity": null, "raman_active": true, "kinetic_energy": "Sr 72%, O 28%"}, {"frequency_cm-1": 123, "symmetry": "Bu (⊥ b)", "relative_intensity": 9, "raman_active": false, "kinetic_energy": "Sr 65%, Ir 22%"}, {"frequency_cm-1": 123, "symmetry": "Ag", "relative_intensity": null, "raman_active": true, "kinetic_energy": "Sr 94%"}, {"frequency_cm-1": 130, "symmetry": "Bg", "relative_intensity": null, "raman_active": true, "kinetic_energy": "Sr 83%, O 17%"}, {"frequency_cm-1": 136, "symmetry": "Bu (⊥ b)", "relative_intensity": 10, "raman_active": false, "kinetic_energy": "Sr 66%, Ir 21%"}, {"frequency_cm-1": 136, "symmetry": "Au (∥ b)", "relative_intensity": 10, "raman_active": false, "kinetic_energy": "Sr 63%, Ir 24%"}, {"frequency_cm-1": 138, "symmetry": "Bg", "relative_intensity": null, "raman_active": true, "kinetic_energy": "Sr 85%"}, {"frequency_cm-1": 149, "symmetry": "Bg", "relative_intensity": null, "raman_active": true, "kinetic_energy": "O 81%, Sr 19%"}, {"frequency_cm-1": 158, "symmetry": "Bg", "relative_intensity": null, "raman_active": true, "kinetic_energy": "O 97%"}, {"frequency_cm-1": 167, "symmetry": "Ag", "relative_intensity": null, "raman_active": true, "kinetic_energy": "O 52%, Sr 48%"}, {"frequency_cm-1": 179, "symmetry": "Au (∥ b)", "relative_intensity": 1, "raman_active": false, "kinetic_energy": "Ce 60%, Ir 21%, O 18%"}, {"frequency_cm-1": 202, "symmetry": "Bu (⊥ b)", "relative_intensity": 11, "raman_active": false, "kinetic_energy": "Ce 57%, Ir 17%, O 15%"}, {"frequency_cm-1": 208, "symmetry": "Au (∥ b)", "relative_intensity": 11, "raman_active": false, "kinetic_energy": "Ce 61%, Ir 19%"}, {"frequency_cm-1": 211, "symmetry": "Bu (⊥ b)", "relative_intensity": 11, "raman_active": false, "kinetic_energy": "Ce 65%, Ir 18%"}, {"frequency_cm-1": 211, "symmetry": "Ag", "relative_intensity": null, "raman_active": true, "kinetic_energy": "O 97%"}, {"frequency_cm-1": 213, "symmetry": "Bu (⊥ b)", "relative_intensity": 6, "raman_active": false, "kinetic_energy": "Ce 57%, Ir 21%"}, {"frequency_cm-1": 221, "symmetry": "Au (∥ b)", "relative_intensity": 0, "raman_active": false, "kinetic_energy": "Ce 51%, Sr 19%, Ir 17%"}, {"frequency_cm-1": 242, "symmetry": "Ag", "relative_intensity": null, "raman_active": true, "kinetic_energy": "O 97%"}, {"frequency_cm-1": 250, "symmetry": "Bg", "relative_intensity": null, "raman_active": true, "kinetic_energy": "O 93%"}, {"frequency_cm-1": 260, "symmetry": "Au (∥ b)", "relative_intensity": 2, "raman_active": false, "kinetic_energy": "O 96%"}, {"frequency_cm-1": 271, "symmetry": "Ag", "relative_intensity": null, "raman_active": true, "kinetic_energy": "O 98%"}, {"frequency_cm-1": 271, "symmetry": "Au (∥ b)", "relative_intensity": 2, "raman_active": false, "kinetic_energy": "O 88%"}, {"frequency_cm-1": 281, "symmetry": "Bu (⊥ b)", "relative_intensity": 15, "raman_active": false, "kinetic_energy": "O 88%"}, {"frequency_cm-1": 289, "symmetry": "Bu (⊥ b)", "relative_intensity": 4, "raman_active": false, "kinetic_energy": "O 88%"}, {"frequency_cm-1": 305, "symmetry": "Bg", "relative_intensity": null, "raman_active": true, "kinetic_energy": "O 95%"}, {"frequency_cm-1": 312, "symmetry": "Au (∥ b)", "relative_intensity": 16, "raman_active": false, "kinetic_energy": "O 88%"}, {"frequency_cm-1": 318, "symmetry": "Bu (⊥ b)", "relative_intensity": 12, "raman_active": false, "kinetic_energy": "O 72%, Ir 20%"}, {"frequency_cm-1": 321, "symmetry": "Au (∥ b)", "relative_intensity": 5, "raman_active": false, "kinetic_energy": "O 83%"}, {"frequency_cm-1": 330, "symmetry": "Ag", "relative_intensity": null, "raman_active": true, "kinetic_energy": "O 100%"}, {"frequency_cm-1": 331, "symmetry": "Bu (⊥ b)", "relative_intensity": 15, "raman_active": false, "kinetic_energy": "O 89%"}, {"frequency_cm-1": 338, "symmetry": "Bg", "relative_intensity": null, "raman_active": true, "kinetic_energy": "O 99%"}, {"frequency_cm-1": 345, "symmetry": "Bu (⊥ b)", "relative_intensity": 8, "raman_active": false, "kinetic_energy": "O 92%"}, {"frequency_cm-1": 347, "symmetry": "Ag", "relative_intensity": null, "raman_active": true, "kinetic_energy": "O 100%"}, {"frequency_cm-1": 356, "symmetry": "Bu (⊥ b)", "relative_intensity": 14, "raman_active": false, "kinetic_energy": "O 86%"}, {"frequency_cm-1": 366, "symmetry": "Au (∥ b)", "relative_intensity": 1, "raman_active": false, "kinetic_energy": "O 84%"}, {"frequency_cm-1": 373, "symmetry": "Bg", "relative_intensity": null, "raman_active": true, "kinetic_energy": "O 100%"}, {"frequency_cm-1": 397, "symmetry": "Au (∥ b)", "relative_intensity": 0, "raman_active": false, "kinetic_energy": "O 85%"}, {"frequency_cm-1": 520, "symmetry": "Bu (⊥ b)", "relative_intensity": 52, "raman_active": false, "kinetic_energy": "O 93%", "motion": "stretches Ir–O"}, {"frequency_cm-1": 523, "symmetry": "Au (∥ b)", "relative_intensity": 81, "raman_active": false, "kinetic_energy": "O 93%", "motion": "stretches Ir–O"}, {"frequency_cm-1": 530, "symmetry": "Bu (⊥ b)", "relative_intensity": 100, "raman_active": false, "kinetic_energy": "O 93%", "motion": "stretches Ir–O"}, {"frequency_cm-1": 531, "symmetry": "Au (∥ b)", "relative_intensity": 12, "raman_active": false, "kinetic_energy": "O 91%", "motion": "stretches Ir–O"}, {"frequency_cm-1": 534, "symmetry": "Au (∥ b)", "relative_intensity": 37, "raman_active": false, "kinetic_energy": "O 91%", "motion": "stretches Ir–O"}, {"frequency_cm-1": 536, "symmetry": "Bu (⊥ b)", "relative_intensity": 94, "raman_active": false, "kinetic_energy": "O 92%", "motion": "stretches Ir–O"}, {"frequency_cm-1": 567, "symmetry": "Ag", "relative_intensity": null, "raman_active": true, "kinetic_energy": "O 100%", "motion": "stretches Ir–O"}, {"frequency_cm-1": 602, "symmetry": "Bg", "relative_intensity": null, "raman_active": true, "kinetic_energy": "O 100%", "motion": "stretches Ir–O"}, {"frequency_cm-1": 627, "symmetry": "Ag", "relative_intensity": null, "raman_active": true, "kinetic_energy": "O 100%", "motion": "stretches Ir–O"}, {"frequency_cm-1": 654, "symmetry": "Bg", "relative_intensity": null, "raman_active": true, "kinetic_energy": "O 100%", "motion": "stretches Ir–O"}, {"frequency_cm-1": 682, "symmetry": "Bg", "relative_intensity": null, "raman_active": true, "kinetic_energy": "O 100%", "motion": "stretches Ir–O"}, {"frequency_cm-1": 708, "symmetry": "Ag", "relative_intensity": null, "raman_active": true, "kinetic_energy": "O 100%", "motion": "stretches Ir–O"}]}, "ground_state": {"method": "r²SCAN", "program": "dft", "energy_above_hull_meV_per_atom": 15, "magnetic_order": "ferromagnetic", "kind_of_order_is_decided_in_this_method": false}, "notes_on_the_results": {"notes": ["In r²SCAN the gap is under 0.3 eV, so the crystal was relaxed again in PBEsol+U, with a U of 2.5 eV on Ir. These results are for that crystal, and the structure that is given is the one from which it began. The new cell is 1.6% smaller, and its gap on the k-mesh is 0.31 eV.", "The second strongest line, at 536 cm⁻¹, is 94% as strong as the strongest, so a small error could make them change places.", "The Born charges, as means over directions and each element's atoms, are 2.56 for Sr, 6.19 for Ce, 3.76 for Ir and −2.51 for O. A line's dipole needn't follow from the mean Born charges, since their principal values run from 1.98 to 4.74 for Ir and from −4.96 to −1.22 for O.", "The crystal has no gap in r²SCAN, and a separate run found one of 1.27 eV in HSE06. That gap is without spin–orbit coupling, which could narrow or close it.", "The remaining notes are on the crystal's structure and ground state.", "The magnetic order is undecided, since the lowest states are too close to rank with confidence."]}, "run_times": {"this_property": ["r²SCAN+U single point (20 atoms, 36 k-points, spin-polarised): 71 s on 4 vCPUs (Intel Xeon).", "r²SCAN+U single point (20 atoms, 300 k-points, spin-polarised): 47 s on 16 vCPUs (AMD EPYC).", "r²SCAN+U relaxation (20 atoms, 150 k-points, spin-polarised, 5 steps): 3.7 min on 16 vCPUs (Intel Xeon).", "PBEsol+U single point, 10 runs (20 atoms, spin-polarised): from 20 s (24 k-points, light settings) to 73 s (36 k-points) on 4 vCPUs (Intel Xeon), summing to 6.8 min.", "PBEsol+U single point, 2 runs (20 atoms, spin-polarised): 25 s (150 k-points) and 34 s (192 k-points) on 16 vCPUs (Intel Xeon).", "PBEsol+U search for the lowest filling of the orbitals, 2 runs (20 atoms, 8 k-points, spin-polarised, light settings): 14 s to 2.1 min each on 4 vCPUs (Intel Xeon).", "PBEsol+U relaxation (20 atoms, 72 k-points, spin-polarised, 9 steps): 2.3 min on 16 vCPUs (Intel Xeon).", "PBEsol+U single point with band energies, 3 runs (20 atoms, 150 k-points, spin-polarised): from 18 s (bands at 55 k-points) to 97 s (bands at 163 k-points) on 16 vCPUs, summing to 2.8 min.", "PBEsol+U DFPT Γ-point phonons, permittivity and Born charges with their ground state (20 atoms, 150 k-points, 600-point k-mesh for the field's response in a reduced basis, spin-polarised): 48 min on 32 vCPUs (Intel Xeon).", "Together these used 29 vCPU-hours."]}}